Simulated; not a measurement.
{"formula": "CaMgB6O8(OH)6·3H2O", "space_group": "P2/c", "property": "refractive index and optical absorption", "method": {"name": "r²SCAN by independent particles, moved to HSE06's gap, without excitons, local fields, phonons or spin–orbit coupling", "program": "dft", "known_error": "In our tests on 54 crystals with direct gaps over 1.2 eV, it missed the refractive index measured below the gap by 3% on average, while Abbe numbers were about a quarter too high, and absorption near the edge was often only half the measured."}, "notes": ["The onsets share the error of HSE06's gap. In our tests on 19 crystals other than halides to which it gave over 6 eV, HSE06 missed the measured gap, mostly an edge of absorption, by 0.65 eV on average, and was usually too narrow.", "The remaining notes are on the crystal's structure and ground state.", "The gap in r²SCAN is typically 20 to 30% too narrow, by our tests."], "structure": {"cell": {"a": 11.73, "b": 6.665, "c": 8.218, "beta": 102.67}, "sites": [["Ca", "2e", 0, 0.0243, 0.25], ["Mg", "2b", 0.5, 0.5, 0], ["H", "4g", 0.0593, 0.334, 0.0107], ["H", "4g", 0.1551, 0.5074, 0.2217], ["H", "4g", 0.2818, 0.4734, 0.5278], ["H", "4g", 0.4003, 0.1277, 0.9499], ["H", "4g", 0.4307, 0.287, 0.2399], ["H", "4g", 0.4775, 0.1465, 0.5985], ["B", "4g", 0.1157, 0.2615, 0.5505], ["B", "4g", 0.2684, 0.0043, 0.656], ["B", "4g", 0.2758, 0.2135, 0.4074], ["O", "2f", 0.5, 0.3767, 0.25], ["O", "4g", 0.0097, 0.2166, 0.973], ["O", "4g", 0.1458, 0.4684, 0.6037], ["O", "4g", 0.1514, 0.2292, 0.3931], ["O", "4g", 0.1741, 0.1126, 0.6784], ["O", "4g", 0.3095, 0.1592, 0.2524], ["O", "4g", 0.3253, 0.0528, 0.5321], ["O", "4g", 0.3321, 0.4085, 0.4631], ["O", "4g", 0.451, 0.2201, 0.9043]], "relaxed_in": "r²SCAN", "starting_structure": "a calculated one from the Materials Project"}, "values": {"refractive_index_at_long_wavelengths": 1.53, "electronic_permittivity": 2.35, "refractive_index_at_589_nm": 1.54, "refractive_index_at_589_nm_by_polarisation": {"at 35° from c": 1.52, "along b": 1.54, "at 22° from a": 1.57}, "birefringence_at_long_wavelengths": 0.046, "birefringence_at_589_nm": 0.046, "abbe_number": 90, "onset_of_direct_absorption_at_1_per_μm_eV": 7.93, "onset_above_band_gap_eV": 0.58, "onset_of_direct_absorption_at_10_per_μm_eV": 8.87, "direct_absorption_at_589_nm_per_μm": 0, "efficiency_of_an_ideal_solar_cell_0.5_μm_thick_by_direct_absorption_percent": 0.0}, "measured": ["Measured: refractive index 1.53 (hydroboracite, at 589 nm, anisotropic crystal)."], "ground_state": {"method": "r²SCAN", "program": "dft", "energy_above_hull_meV_per_atom": 0, "magnetic_order": "none"}, "notes_on_the_results": {"notes": ["Every transition is moved up by 1.24 eV, which makes the least direct gap 7.38 eV, as in HSE06. The band gap in HSE06 is 7.35 eV, and without phonons nothing is absorbed between the two.", "The transition across r²SCAN's least direct gap, at Γ, is forbidden or nearly so: its Kane energy 2|p|²/m is under 0.01 eV. The first transition at that point whose mean Kane energy is 1 eV or more lies 0.87 eV higher.", "Direct absorption that is under 1 per μm, but can still matter in a thick piece, begins at the least direct gap of 7.38 eV.", "Some polarisation reaches 1 per μm at 7.88 eV, and at 8.09 eV all of them do, a spread of 0.21 eV. The first polarisation lies at 34° from c and the last at 30° from c, 64° apart.", "Up to 14 eV, the mean ε₂, smoothed by 0.1 eV, has a peak of 2.0 at 10.9 eV."]}, "run_times": {"this_property": ["HSE06 single point with band energies (74 atoms, 12 k-points, bands at 6 k-points): 37 s on 16 vCPUs (AMD EPYC).", "r²SCAN single point with independent-particle optics (74 atoms, 36 k-points, 18-point k-mesh for the optics, 334 bands, k·p interpolation between the k-points): 59 s on 16 vCPUs (AMD EPYC).", "r²SCAN single point with independent-particle optics (74 atoms, 36 k-points, 1 k-point for the optics, 131 empty bands): 32 s on 16 vCPUs (AMD EPYC).", "Together these used 34 vCPU-minutes."]}}